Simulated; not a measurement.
{"series": "A radical breaks one of a surface atom's bonds (the etchant: Br; the surface: Ge(100)-(2×1), with one Br on each dimer atom; the site: 1; the atom's end groups at first: Br; the atom that the radical attacks: the reacting one; the kind of bond: one to the solid; the earlier steps' gas: Br₂)", "what_changes": "the number of earlier steps on that atom, and where an atom has unlike bonds the one that breaks", "about": "These values are gathered from the members' own records, and the series may have further members that aren't given here. A pair of members is compared in the methods that have both. The methods disagree on it if two put it in opposite orders, each by more than any stated margin, and it's otherwise too close to tell if one is within that margin. Signs are counted likewise. A percentage is null where the mean size is within the margin. Agreement between methods doesn't show that they're right.", "quantities": [{"quantity": "the barrier from the lowest earlier minimum on the surface to the saddle, in eV", "methods_and_checks": [{"for": ["0, (*Ge)₂(*GeBr)GeBr, bond to *Ge (a back bond)"], "about": "Plane-wave PAW DFT on slabs in the DFT code, with no zero-point terms. A learned potential proposed the structures, r²SCAN+rVV10 converged them, and any other method is a single point on those. For five abstractions of H from silanes and germane by H or Br atoms in the gas, whose measured activation energies are 0.03 to 0.22 eV, r²SCAN+rVV10 and HSE06-D3(BJ) gave no barrier, and CCSD(T) on r²SCAN+rVV10's paths was 67% too low, so all missed our mark. The highest step of one atom's removal didn't predict the measured activation energies of eight whole etches of Si and SiO₂, and missed our mark. Three of those, all by halogens or their atoms, had a stage for which no path to a stable product was found, and the other five were off by 0.8 eV on average (about 80%). RPBE has no dispersion term, so can put a state that dispersion binds, as it does a large adsorbed molecule, far too high. The methods' agreement is therefore also counted without it."}, {"for": ["0, (*Ge)₂(*GeBr)GeBr, bond to *GeBr (a dimer bond)", "1, (*Ge)₂GeBr₂, bond to *Ge (a back bond)", "2, (*Ge)GeBr₃, bond to *Ge (a back bond)"], "about": "Plane-wave PAW DFT on slabs in the DFT code, with no zero-point terms. A learned potential proposed the structures, r²SCAN+rVV10 converged them, and any other method is a single point on those. For five abstractions of H from silanes and germane by H or Br atoms in the gas, whose measured activation energies are 0.03 to 0.22 eV, r²SCAN+rVV10 and HSE06-D3(BJ) gave no barrier, and CCSD(T) on r²SCAN+rVV10's paths was 67% too low, so all missed our mark. The highest step of one atom's removal didn't predict the measured activation energies of eight whole etches of Si and SiO₂, and missed our mark. Three of those, all by halogens or their atoms, had a stage for which no path to a stable product was found, and the other five were off by 0.8 eV on average (about 80%). RPBE has no dispersion term, so can put a state that dispersion binds, as it does a large adsorbed molecule, far too high. The methods' agreement is therefore also counted without it. A value “on a cluster” is a hybrid's on the slab, corrected to the named method on a cluster that is cut from it, and so isn't independent of that hybrid's."}], "members": [{"member": "0, (*Ge)₂(*GeBr)GeBr, bond to *Ge (a back bond)", "note": "No path was found. A search for the etchant's first reaction there has a record of its own. One of its states has partly filled levels, and so no true spin state."}, {"member": "0, (*Ge)₂(*GeBr)GeBr, bond to *GeBr (a dimer bond)", "note": "Its own record lists a doubt. Its saddle is very loose, or another motion's. One of its states has partly filled levels, and so no true spin state. Its path was found by leading the etchant in along one line, and a free one may react elsewhere first.", "r²SCAN+rVV10": 0.09, "HSE06-D3(BJ)": 0.21, "rev-vdW-DF2": 0.1, "RPBE": 0.51, "ωB97M-V on a cluster": 0.16}, {"member": "1, (*Ge)₂GeBr₂, bond to *Ge (a back bond)", "note": "Its own record lists a doubt. One of its states has partly filled levels, and so no true spin state. One of its site's halogens bridges two atoms. Its layer is crowded, and the value includes that strain or its relief. A free etchant may well be drawn to another atom first.", "r²SCAN+rVV10": 0.36, "HSE06-D3(BJ)": 0.41, "rev-vdW-DF2": 0.25, "RPBE": 0.63, "ωB97M-V on a cluster": 0.68}, {"member": "2, (*Ge)GeBr₃, bond to *Ge (a back bond)", "note": "Its own record lists a doubt. Earlier steps left its group in a pit, and the value includes the relief of any strain there. Its layer is crowded, and the value includes that strain or its relief. Its path was found by leading the etchant in along one line, and a free one may react elsewhere first.", "r²SCAN+rVV10": 0.5, "HSE06-D3(BJ)": 0.6, "rev-vdW-DF2": 0.35, "RPBE": 0.47, "ωB97M-V on a cluster": 0.7}], "agreement": {"margin": 0.03, "all methods but RPBE and ωB97M-V on a cluster": {"on_each_member's_sign": {"agree": 3, "disagree": 0}, "on_each_pair's_order": {"agree": 3, "disagree": 0}}, "all methods": {"on_each_member's_sign": {"agree": 3, "disagree": 0}, "on_each_pair's_order": {"agree": 1, "disagree": 2}}, "HSE06-D3(BJ) against r²SCAN+rVV10": {"on_each_member's_sign": {"agree": 3, "disagree": 0}, "on_each_pair's_order": {"agree": 3, "disagree": 0}, "mean_difference": 0.09, "mean_absolute_difference_as_percent_of_the_mean_size": 28.4, "mean_absolute_difference_in_changes_between_members_as_percent_of_their_mean_size": 17.1}, "rev-vdW-DF2 against r²SCAN+rVV10": {"on_each_member's_sign": {"agree": 3, "disagree": 0}, "on_each_pair's_order": {"agree": 3, "disagree": 0}, "mean_difference": -0.0833, "mean_absolute_difference_as_percent_of_the_mean_size": 28.4, "mean_absolute_difference_in_changes_between_members_as_percent_of_their_mean_size": 39.0}, "RPBE against r²SCAN+rVV10": {"on_each_member's_sign": {"agree": 3, "disagree": 0}, "on_each_pair's_order": {"agree": 1, "disagree": 2}, "mean_difference": 0.22, "mean_absolute_difference_as_percent_of_the_mean_size": 75.8, "mean_absolute_difference_in_changes_between_members_as_percent_of_their_mean_size": 109.8}, "ωB97M-V on a cluster against r²SCAN+rVV10": {"on_each_member's_sign": {"agree": 3, "disagree": 0}, "on_each_pair's_order": {"agree": 2, "disagree": 0, "too_close_to_tell": 1}, "mean_difference": 0.197, "mean_absolute_difference_as_percent_of_the_mean_size": 62.1, "mean_absolute_difference_in_changes_between_members_as_percent_of_their_mean_size": 61.0}}}, {"quantity": "the largest rise on the whole way from the reactants to the products, any desorption included, in eV", "methods_and_checks": [{"for": ["0, (*Ge)₂(*GeBr)GeBr, bond to *Ge (a back bond)"], "about": "Plane-wave PAW DFT on slabs in the DFT code, with no zero-point terms. A learned potential proposed the structures, r²SCAN+rVV10 converged them, and any other method is a single point on those. For five abstractions of H from silanes and germane by H or Br atoms in the gas, whose measured activation energies are 0.03 to 0.22 eV, r²SCAN+rVV10 and HSE06-D3(BJ) gave no barrier, and CCSD(T) on r²SCAN+rVV10's paths was 67% too low, so all missed our mark. The highest step of one atom's removal didn't predict the measured activation energies of eight whole etches of Si and SiO₂, and missed our mark. Three of those, all by halogens or their atoms, had a stage for which no path to a stable product was found, and the other five were off by 0.8 eV on average (about 80%). RPBE has no dispersion term, so can put a state that dispersion binds, as it does a large adsorbed molecule, far too high. The methods' agreement is therefore also counted without it."}, {"for": ["0, (*Ge)₂(*GeBr)GeBr, bond to *GeBr (a dimer bond)", "1, (*Ge)₂GeBr₂, bond to *Ge (a back bond)", "2, (*Ge)GeBr₃, bond to *Ge (a back bond)"], "about": "Plane-wave PAW DFT on slabs in the DFT code, with no zero-point terms. A learned potential proposed the structures, r²SCAN+rVV10 converged them, and any other method is a single point on those. For five abstractions of H from silanes and germane by H or Br atoms in the gas, whose measured activation energies are 0.03 to 0.22 eV, r²SCAN+rVV10 and HSE06-D3(BJ) gave no barrier, and CCSD(T) on r²SCAN+rVV10's paths was 67% too low, so all missed our mark. The highest step of one atom's removal didn't predict the measured activation energies of eight whole etches of Si and SiO₂, and missed our mark. Three of those, all by halogens or their atoms, had a stage for which no path to a stable product was found, and the other five were off by 0.8 eV on average (about 80%). RPBE has no dispersion term, so can put a state that dispersion binds, as it does a large adsorbed molecule, far too high. The methods' agreement is therefore also counted without it. A value “on a cluster” is a hybrid's on the slab, corrected to the named method on a cluster that is cut from it, and so isn't independent of that hybrid's."}], "members": [{"member": "0, (*Ge)₂(*GeBr)GeBr, bond to *Ge (a back bond)", "note": "No path was found. A search for the etchant's first reaction there has a record of its own. One of its states has partly filled levels, and so no true spin state."}, {"member": "0, (*Ge)₂(*GeBr)GeBr, bond to *GeBr (a dimer bond)", "note": "Its own record lists a doubt. Its saddle is very loose, or another motion's. One of its states has partly filled levels, and so no true spin state. Its path was found by leading the etchant in along one line, and a free one may react elsewhere first.", "r²SCAN+rVV10": 0.09, "HSE06-D3(BJ)": 0.21, "rev-vdW-DF2": 0.1, "RPBE": 0.51, "ωB97M-V on a cluster": 0.16}, {"member": "1, (*Ge)₂GeBr₂, bond to *Ge (a back bond)", "note": "Its own record lists a doubt. One of its states has partly filled levels, and so no true spin state. One of its site's halogens bridges two atoms. Its layer is crowded, and the value includes that strain or its relief. A free etchant may well be drawn to another atom first.", "r²SCAN+rVV10": 0.36, "HSE06-D3(BJ)": 0.41, "rev-vdW-DF2": 0.25, "RPBE": 0.63, "ωB97M-V on a cluster": 0.68}, {"member": "2, (*Ge)GeBr₃, bond to *Ge (a back bond)", "note": "Its own record lists a doubt. Earlier steps left its group in a pit, and the value includes the relief of any strain there. Its layer is crowded, and the value includes that strain or its relief. Its path was found by leading the etchant in along one line, and a free one may react elsewhere first.", "r²SCAN+rVV10": 0.5, "HSE06-D3(BJ)": 0.6, "rev-vdW-DF2": 0.35, "RPBE": 0.47, "ωB97M-V on a cluster": 0.7}], "agreement": {"margin": 0.03, "all methods but RPBE and ωB97M-V on a cluster": {"on_each_member's_sign": {"agree": 3, "disagree": 0}, "on_each_pair's_order": {"agree": 3, "disagree": 0}}, "all methods": {"on_each_member's_sign": {"agree": 3, "disagree": 0}, "on_each_pair's_order": {"agree": 1, "disagree": 2}}, "HSE06-D3(BJ) against r²SCAN+rVV10": {"on_each_member's_sign": {"agree": 3, "disagree": 0}, "on_each_pair's_order": {"agree": 3, "disagree": 0}, "mean_difference": 0.09, "mean_absolute_difference_as_percent_of_the_mean_size": 28.4, "mean_absolute_difference_in_changes_between_members_as_percent_of_their_mean_size": 17.1}, "rev-vdW-DF2 against r²SCAN+rVV10": {"on_each_member's_sign": {"agree": 3, "disagree": 0}, "on_each_pair's_order": {"agree": 3, "disagree": 0}, "mean_difference": -0.0833, "mean_absolute_difference_as_percent_of_the_mean_size": 28.4, "mean_absolute_difference_in_changes_between_members_as_percent_of_their_mean_size": 39.0}, "RPBE against r²SCAN+rVV10": {"on_each_member's_sign": {"agree": 3, "disagree": 0}, "on_each_pair's_order": {"agree": 1, "disagree": 2}, "mean_difference": 0.22, "mean_absolute_difference_as_percent_of_the_mean_size": 75.8, "mean_absolute_difference_in_changes_between_members_as_percent_of_their_mean_size": 109.8}, "ωB97M-V on a cluster against r²SCAN+rVV10": {"on_each_member's_sign": {"agree": 3, "disagree": 0}, "on_each_pair's_order": {"agree": 2, "disagree": 0, "too_close_to_tell": 1}, "mean_difference": 0.197, "mean_absolute_difference_as_percent_of_the_mean_size": 62.1, "mean_absolute_difference_in_changes_between_members_as_percent_of_their_mean_size": 61.0}}}, {"quantity": "the saddle's energy from the gas, in eV", "methods_and_checks": [{"for": ["0, (*Ge)₂(*GeBr)GeBr, bond to *Ge (a back bond)"], "about": "Plane-wave PAW DFT on slabs in the DFT code, with no zero-point terms. A learned potential proposed the structures, r²SCAN+rVV10 converged them, and any other method is a single point on those. For five abstractions of H from silanes and germane by H or Br atoms in the gas, whose measured activation energies are 0.03 to 0.22 eV, r²SCAN+rVV10 and HSE06-D3(BJ) gave no barrier, and CCSD(T) on r²SCAN+rVV10's paths was 67% too low, so all missed our mark. The highest step of one atom's removal didn't predict the measured activation energies of eight whole etches of Si and SiO₂, and missed our mark. Three of those, all by halogens or their atoms, had a stage for which no path to a stable product was found, and the other five were off by 0.8 eV on average (about 80%). RPBE has no dispersion term, so can put a state that dispersion binds, as it does a large adsorbed molecule, far too high. The methods' agreement is therefore also counted without it."}, {"for": ["0, (*Ge)₂(*GeBr)GeBr, bond to *GeBr (a dimer bond)", "1, (*Ge)₂GeBr₂, bond to *Ge (a back bond)", "2, (*Ge)GeBr₃, bond to *Ge (a back bond)"], "about": "Plane-wave PAW DFT on slabs in the DFT code, with no zero-point terms. A learned potential proposed the structures, r²SCAN+rVV10 converged them, and any other method is a single point on those. For five abstractions of H from silanes and germane by H or Br atoms in the gas, whose measured activation energies are 0.03 to 0.22 eV, r²SCAN+rVV10 and HSE06-D3(BJ) gave no barrier, and CCSD(T) on r²SCAN+rVV10's paths was 67% too low, so all missed our mark. The highest step of one atom's removal didn't predict the measured activation energies of eight whole etches of Si and SiO₂, and missed our mark. Three of those, all by halogens or their atoms, had a stage for which no path to a stable product was found, and the other five were off by 0.8 eV on average (about 80%). RPBE has no dispersion term, so can put a state that dispersion binds, as it does a large adsorbed molecule, far too high. The methods' agreement is therefore also counted without it. A value “on a cluster” is a hybrid's on the slab, corrected to the named method on a cluster that is cut from it, and so isn't independent of that hybrid's."}], "members": [{"member": "0, (*Ge)₂(*GeBr)GeBr, bond to *Ge (a back bond)", "note": "No path was found. A search for the etchant's first reaction there has a record of its own. One of its states has partly filled levels, and so no true spin state."}, {"member": "0, (*Ge)₂(*GeBr)GeBr, bond to *GeBr (a dimer bond)", "note": "Its own record lists a doubt. Its saddle is very loose, or another motion's. One of its states has partly filled levels, and so no true spin state. Its path was found by leading the etchant in along one line, and a free one may react elsewhere first.", "r²SCAN+rVV10": -0.3, "HSE06-D3(BJ)": -0.15, "rev-vdW-DF2": -0.38, "RPBE": 0.34, "ωB97M-V on a cluster": -0.03}, {"member": "1, (*Ge)₂GeBr₂, bond to *Ge (a back bond)", "note": "Its own record lists a doubt. One of its states has partly filled levels, and so no true spin state. One of its site's halogens bridges two atoms. Its layer is crowded, and the value includes that strain or its relief. A free etchant may well be drawn to another atom first.", "r²SCAN+rVV10": -0.15, "HSE06-D3(BJ)": -0.04, "rev-vdW-DF2": -0.36, "RPBE": 0.43, "ωB97M-V on a cluster": 0.3}, {"member": "2, (*Ge)GeBr₃, bond to *Ge (a back bond)", "note": "Its own record lists a doubt. Earlier steps left its group in a pit, and the value includes the relief of any strain there. Its layer is crowded, and the value includes that strain or its relief. Its path was found by leading the etchant in along one line, and a free one may react elsewhere first.", "r²SCAN+rVV10": 0.0, "HSE06-D3(BJ)": 0.16, "rev-vdW-DF2": -0.25, "RPBE": 0.21, "ωB97M-V on a cluster": 0.42}], "agreement": {"margin": 0.03, "all methods but RPBE and ωB97M-V on a cluster": {"on_each_member's_sign": {"agree": 2, "disagree": 1}, "on_each_pair's_order": {"agree": 2, "disagree": 0, "too_close_to_tell": 1}}, "all methods": {"on_each_member's_sign": {"agree": 0, "disagree": 3}, "on_each_pair's_order": {"agree": 0, "disagree": 2, "too_close_to_tell": 1}}, "HSE06-D3(BJ) against r²SCAN+rVV10": {"on_each_member's_sign": {"agree": 2, "disagree": 0, "too_close_to_tell": 1}, "on_each_pair's_order": {"agree": 3, "disagree": 0}, "mean_difference": 0.14, "mean_absolute_difference_as_percent_of_the_mean_size": 93.3, "mean_absolute_difference_in_changes_between_members_as_percent_of_their_mean_size": 16.7}, "rev-vdW-DF2 against r²SCAN+rVV10": {"on_each_member's_sign": {"agree": 2, "disagree": 0, "too_close_to_tell": 1}, "on_each_pair's_order": {"agree": 2, "disagree": 0, "too_close_to_tell": 1}, "mean_difference": -0.18, "mean_absolute_difference_as_percent_of_the_mean_size": 120.0, "mean_absolute_difference_in_changes_between_members_as_percent_of_their_mean_size": 56.7}, "RPBE against r²SCAN+rVV10": {"on_each_member's_sign": {"agree": 0, "disagree": 2, "too_close_to_tell": 1}, "on_each_pair's_order": {"agree": 1, "disagree": 2}, "mean_difference": 0.477, "mean_absolute_difference_as_percent_of_the_mean_size": 317.8, "mean_absolute_difference_in_changes_between_members_as_percent_of_their_mean_size": 143.3}, "ωB97M-V on a cluster against r²SCAN+rVV10": {"on_each_member's_sign": {"agree": 0, "disagree": 1, "too_close_to_tell": 2}, "on_each_pair's_order": {"agree": 3, "disagree": 0}, "mean_difference": 0.38, "mean_absolute_difference_as_percent_of_the_mean_size": 253.3, "mean_absolute_difference_in_changes_between_members_as_percent_of_their_mean_size": 60.0}}}, {"quantity": "the adsorption energy, in eV", "methods_and_checks": [{"for": ["0, (*Ge)₂(*GeBr)GeBr, bond to *Ge (a back bond)"], "about": "Plane-wave PAW DFT on slabs in the DFT code, with no zero-point terms. A learned potential proposed the structures, r²SCAN+rVV10 converged them, and any other method is a single point on those. For five abstractions of H from silanes and germane by H or Br atoms in the gas, whose measured activation energies are 0.03 to 0.22 eV, r²SCAN+rVV10 and HSE06-D3(BJ) gave no barrier, and CCSD(T) on r²SCAN+rVV10's paths was 67% too low, so all missed our mark. The highest step of one atom's removal didn't predict the measured activation energies of eight whole etches of Si and SiO₂, and missed our mark. Three of those, all by halogens or their atoms, had a stage for which no path to a stable product was found, and the other five were off by 0.8 eV on average (about 80%). RPBE has no dispersion term, so can put a state that dispersion binds, as it does a large adsorbed molecule, far too high. The methods' agreement is therefore also counted without it."}, {"for": ["0, (*Ge)₂(*GeBr)GeBr, bond to *GeBr (a dimer bond)", "1, (*Ge)₂GeBr₂, bond to *Ge (a back bond)", "2, (*Ge)GeBr₃, bond to *Ge (a back bond)"], "about": "Plane-wave PAW DFT on slabs in the DFT code, with no zero-point terms. A learned potential proposed the structures, r²SCAN+rVV10 converged them, and any other method is a single point on those. For five abstractions of H from silanes and germane by H or Br atoms in the gas, whose measured activation energies are 0.03 to 0.22 eV, r²SCAN+rVV10 and HSE06-D3(BJ) gave no barrier, and CCSD(T) on r²SCAN+rVV10's paths was 67% too low, so all missed our mark. The highest step of one atom's removal didn't predict the measured activation energies of eight whole etches of Si and SiO₂, and missed our mark. Three of those, all by halogens or their atoms, had a stage for which no path to a stable product was found, and the other five were off by 0.8 eV on average (about 80%). RPBE has no dispersion term, so can put a state that dispersion binds, as it does a large adsorbed molecule, far too high. The methods' agreement is therefore also counted without it. A value “on a cluster” is a hybrid's on the slab, corrected to the named method on a cluster that is cut from it, and so isn't independent of that hybrid's."}], "members": [{"member": "0, (*Ge)₂(*GeBr)GeBr, bond to *Ge (a back bond)", "note": "Its own record lists a doubt. A search for the etchant's first reaction there has a record of its own. One of its states has partly filled levels, and so no true spin state.", "r²SCAN+rVV10": -0.4, "HSE06-D3(BJ)": -0.33, "rev-vdW-DF2": -0.51, "RPBE": -0.16}, {"member": "0, (*Ge)₂(*GeBr)GeBr, bond to *GeBr (a dimer bond)", "note": "Its own record lists a doubt. One of its states has partly filled levels, and so no true spin state.", "r²SCAN+rVV10": -0.4, "HSE06-D3(BJ)": -0.32, "rev-vdW-DF2": -0.49, "RPBE": 0.28, "ωB97M-V on a cluster": -0.19}, {"member": "1, (*Ge)₂GeBr₂, bond to *Ge (a back bond)", "note": "Its own record lists a doubt. One of its states has partly filled levels, and so no true spin state. One of its site's halogens bridges two atoms. Its layer is crowded, and the value includes that strain or its relief.", "r²SCAN+rVV10": -0.51, "HSE06-D3(BJ)": -0.45, "rev-vdW-DF2": -0.61, "RPBE": -0.2, "ωB97M-V on a cluster": -0.38}, {"member": "2, (*Ge)GeBr₃, bond to *Ge (a back bond)", "note": "Its own record lists a doubt. Earlier steps left its group in a pit, and the value includes the relief of any strain there. Its layer is crowded, and the value includes that strain or its relief.", "r²SCAN+rVV10": -0.5, "HSE06-D3(BJ)": -0.44, "rev-vdW-DF2": -0.61, "RPBE": -0.26, "ωB97M-V on a cluster": -0.28}], "agreement": {"margin": 0.03, "all methods but RPBE and ωB97M-V on a cluster": {"on_each_member's_sign": {"agree": 4, "disagree": 0}, "on_each_pair's_order": {"agree": 4, "disagree": 0, "too_close_to_tell": 2}}, "all methods": {"on_each_member's_sign": {"agree": 3, "disagree": 1}, "on_each_pair's_order": {"agree": 4, "disagree": 1, "too_close_to_tell": 1}}, "HSE06-D3(BJ) against r²SCAN+rVV10": {"on_each_member's_sign": {"agree": 4, "disagree": 0}, "on_each_pair's_order": {"agree": 4, "disagree": 0, "too_close_to_tell": 2}, "mean_difference": 0.0675, "mean_absolute_difference_as_percent_of_the_mean_size": 14.9, "mean_absolute_difference_in_changes_between_members_as_percent_of_their_mean_size": 16.3}, "rev-vdW-DF2 against r²SCAN+rVV10": {"on_each_member's_sign": {"agree": 4, "disagree": 0}, "on_each_pair's_order": {"agree": 4, "disagree": 0, "too_close_to_tell": 2}, "mean_difference": -0.102, "mean_absolute_difference_as_percent_of_the_mean_size": 22.7, "mean_absolute_difference_in_changes_between_members_as_percent_of_their_mean_size": 16.3}, "RPBE against r²SCAN+rVV10": {"on_each_member's_sign": {"agree": 3, "disagree": 1}, "on_each_pair's_order": {"agree": 4, "disagree": 0, "too_close_to_tell": 2}, "mean_difference": 0.367, "mean_absolute_difference_as_percent_of_the_mean_size": 81.2, "mean_absolute_difference_in_changes_between_members_as_percent_of_their_mean_size": 323.3}, "ωB97M-V on a cluster against r²SCAN+rVV10": {"on_each_member's_sign": {"agree": 3, "disagree": 0}, "on_each_pair's_order": {"agree": 2, "disagree": 0, "too_close_to_tell": 1}, "mean_difference": 0.187, "mean_absolute_difference_as_percent_of_the_mean_size": 39.7, "mean_absolute_difference_in_changes_between_members_as_percent_of_their_mean_size": 81.8}}}, {"quantity": "the reaction energy, in eV", "methods_and_checks": [{"for": ["0, (*Ge)₂(*GeBr)GeBr, bond to *Ge (a back bond)"], "about": "Plane-wave PAW DFT on slabs in the DFT code, with no zero-point terms. A learned potential proposed the structures, r²SCAN+rVV10 converged them, and any other method is a single point on those. For five abstractions of H from silanes and germane by H or Br atoms in the gas, whose measured activation energies are 0.03 to 0.22 eV, r²SCAN+rVV10 and HSE06-D3(BJ) gave no barrier, and CCSD(T) on r²SCAN+rVV10's paths was 67% too low, so all missed our mark. The highest step of one atom's removal didn't predict the measured activation energies of eight whole etches of Si and SiO₂, and missed our mark. Three of those, all by halogens or their atoms, had a stage for which no path to a stable product was found, and the other five were off by 0.8 eV on average (about 80%). RPBE has no dispersion term, so can put a state that dispersion binds, as it does a large adsorbed molecule, far too high. The methods' agreement is therefore also counted without it."}, {"for": ["0, (*Ge)₂(*GeBr)GeBr, bond to *GeBr (a dimer bond)", "1, (*Ge)₂GeBr₂, bond to *Ge (a back bond)", "2, (*Ge)GeBr₃, bond to *Ge (a back bond)"], "about": "Plane-wave PAW DFT on slabs in the DFT code, with no zero-point terms. A learned potential proposed the structures, r²SCAN+rVV10 converged them, and any other method is a single point on those. For five abstractions of H from silanes and germane by H or Br atoms in the gas, whose measured activation energies are 0.03 to 0.22 eV, r²SCAN+rVV10 and HSE06-D3(BJ) gave no barrier, and CCSD(T) on r²SCAN+rVV10's paths was 67% too low, so all missed our mark. The highest step of one atom's removal didn't predict the measured activation energies of eight whole etches of Si and SiO₂, and missed our mark. Three of those, all by halogens or their atoms, had a stage for which no path to a stable product was found, and the other five were off by 0.8 eV on average (about 80%). RPBE has no dispersion term, so can put a state that dispersion binds, as it does a large adsorbed molecule, far too high. The methods' agreement is therefore also counted without it. A value “on a cluster” is a hybrid's on the slab, corrected to the named method on a cluster that is cut from it, and so isn't independent of that hybrid's."}], "members": [{"member": "0, (*Ge)₂(*GeBr)GeBr, bond to *Ge (a back bond)", "note": "Its own record lists a doubt. A search for the etchant's first reaction there has a record of its own. One of its states has partly filled levels, and so no true spin state. It ends as Ge49–Br81–Ge41, with the radical bridging the two atoms whose bond has parted.", "r²SCAN+rVV10": -0.45, "HSE06-D3(BJ)": -0.25, "rev-vdW-DF2": -0.77, "RPBE": 0.08}, {"member": "0, (*Ge)₂(*GeBr)GeBr, bond to *GeBr (a dimer bond)", "note": "Its own record lists a doubt. One of its states has partly filled levels, and so no true spin state. Its path ends as Ge49–Br81–Ge52, with the radical bridging the two atoms whose bond has parted.", "r²SCAN+rVV10": -0.91, "HSE06-D3(BJ)": -0.88, "rev-vdW-DF2": -0.94, "RPBE": 0.01, "ωB97M-V on a cluster": -0.78}, {"member": "1, (*Ge)₂GeBr₂, bond to *Ge (a back bond)", "note": "Its own record lists a doubt. One of its states has partly filled levels, and so no true spin state. One of its site's halogens bridges two atoms. Its layer is crowded, and the value includes that strain or its relief. Its path ends as Ge49–Br83–Ge42, with the radical bridging the two atoms whose bond has parted.", "r²SCAN+rVV10": -1.48, "HSE06-D3(BJ)": -1.46, "rev-vdW-DF2": -1.41, "RPBE": -0.71, "ωB97M-V on a cluster": -1.47}, {"member": "2, (*Ge)GeBr₃, bond to *Ge (a back bond)", "note": "Its own record lists a doubt. Earlier steps left its group in a pit, and the value includes the relief of any strain there. Its layer is crowded, and the value includes that strain or its relief.", "r²SCAN+rVV10": -3.45, "HSE06-D3(BJ)": -3.09, "rev-vdW-DF2": -3.37, "RPBE": -5.33, "ωB97M-V on a cluster": -3.14}], "agreement": {"margin": 0.03, "all methods but RPBE and ωB97M-V on a cluster": {"on_each_member's_sign": {"agree": 4, "disagree": 0}, "on_each_pair's_order": {"agree": 6, "disagree": 0}}, "all methods": {"on_each_member's_sign": {"agree": 2, "disagree": 1, "too_close_to_tell": 1}, "on_each_pair's_order": {"agree": 6, "disagree": 0}}, "HSE06-D3(BJ) against r²SCAN+rVV10": {"on_each_member's_sign": {"agree": 4, "disagree": 0}, "on_each_pair's_order": {"agree": 6, "disagree": 0}, "mean_difference": 0.153, "mean_absolute_difference_as_percent_of_the_mean_size": 9.7, "mean_absolute_difference_in_changes_between_members_as_percent_of_their_mean_size": 12.4}, "rev-vdW-DF2 against r²SCAN+rVV10": {"on_each_member's_sign": {"agree": 4, "disagree": 0}, "on_each_pair's_order": {"agree": 6, "disagree": 0}, "mean_difference": -0.05, "mean_absolute_difference_as_percent_of_the_mean_size": 7.9, "mean_absolute_difference_in_changes_between_members_as_percent_of_their_mean_size": 13.6}, "RPBE against r²SCAN+rVV10": {"on_each_member's_sign": {"agree": 2, "disagree": 1, "too_close_to_tell": 1}, "on_each_pair's_order": {"agree": 6, "disagree": 0}, "mean_difference": 0.085, "mean_absolute_difference_as_percent_of_the_mean_size": 65.2, "mean_absolute_difference_in_changes_between_members_as_percent_of_their_mean_size": 90.3}, "ωB97M-V on a cluster against r²SCAN+rVV10": {"on_each_member's_sign": {"agree": 3, "disagree": 0}, "on_each_pair's_order": {"agree": 3, "disagree": 0}, "mean_difference": 0.15, "mean_absolute_difference_as_percent_of_the_mean_size": 7.7, "mean_absolute_difference_in_changes_between_members_as_percent_of_their_mean_size": 11.8}}}]}